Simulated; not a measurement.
{"material": "amorphous Al₆₁Hf₁₈Si₁₄Zr₇ oxide", "family": "amorphous high-κ oxides", "design": {"base": "Al", "second": "Si", "second_percent": 14, "third": "Hf", "third_percent": 18, "fourth": "Zr", "fourth_percent": 7, "nitrogen": 0}, "nominal_atomic_percent": {"Al": 22.63, "Hf": 6.68, "O": 62.89, "Si": 5.19, "Zr": 2.6}, "method": "One cell of this glass, which learned potentials quenched from the melt and DFT then relaxed. One cell's values scatter about the glass's. Springs kept the hot anions from pairing. So fast a quench leaves more disorder than a real glass has, and the composition may really crystallise or unmix. VASP then calculated the cells in r²SCAN+rVV10 at one k-point, without spin. A learned potential proposes how the ions follow a strain or a field, and directions in which it slides are pinned. That can leave one cell's modulus a fifth too high. The moduli are Voigt's averages, an upper bound. Neighbours are counted within 1.32 times the cation's usual distance to its three nearest anions, and their means are over the cations. The mean bond length averages each kind of bond's median. The formation energy is from the elements' crystals and molecules, with no correction. The electrons' responses are plain r²SCAN's. The spectrum is of independent electrons on a finer mesh, with the empty bands raised by HSE06's shift. Tauc's line is fitted where α is 30,000 to 200,000 per cm, and no gap is given where it ends well below the cells' lowest transitions. The index is at 633 nm, from ε∞ in a finite field, with that spectrum's dispersion.", "check_against_measurements": {"summary": "Against measurements on dense films and bulk glasses of oxides and oxynitrides, this method's mean error, and its root-mean-square error in a change, were: density 1% low and 5% (45 cases); Young's modulus 18% low and 21% (29 cases); index 1% high and 3% (34 cases); dielectric constant κ 3% low and 37% (76 cases); Tauc gap 13% low and 23% (31 cases, and 1 with no value). Over amorphous materials of all sorts, they were 1% high and 2% for 50 bond lengths, and 1% high and 13% for 53 coordination numbers. No formation energy or thermal conductivity was compared.", "properties": {"density": {"bar": "met", "least_change_taken_as_resolved": "12%"}, "Young's modulus": {"bar": "missed, with an error in a change of 21% (23% among films), against a bar of 11% and 64% for predicting no change", "least_change_taken_as_resolved": "26%"}, "refractive index": {"bar": "missed, with an error in a change of 4.1% among films, against a bar of 3.5% and 19% for predicting no change", "least_change_taken_as_resolved": "7%"}, "dielectric constant κ": {"bar": "missed, with an error in a change of 37% (45% among films), against a bar of 15% and 90% for predicting no change", "least_change_taken_as_resolved": "57%"}, "Tauc gap": {"bar": "missed, with an error in a change of 23%, against a bar of 9% and 39% for predicting no change", "least_change_taken_as_resolved": "26%"}, "mean bond length": {"bar": "missed, with an error in a change of 2.7% among films, against a bar of 2% and 22% for predicting no change", "least_change_taken_as_resolved": "4%"}, "mean coordination number": {"bar": "missed, with an error in a change of 13% (15% among films), against a bar of 10% and 69% for predicting no change", "least_change_taken_as_resolved": "17%"}}}, "atoms_in_the_cell": {"Al": 22, "Hf": 6, "O": 63, "Si": 6, "Zr": 3}, "density_g_per_cm3": 4.452, "youngs_modulus_gpa": 140.609, "mean_coordination": 4.865, "mean_bond_length_angstrom": 1.881, "formation_energy_ev_per_atom": -3.279, "static_dielectric_constant": 9.619, "refractive_index": 1.768, "tauc_gap_ev": 5.915, "bulk_modulus_gpa": 109.169, "shear_modulus_gpa": 54.697, "electronic_dielectric_constant": 3.066, "hse06_gap_between_levels_at_gamma_ev": 5.345, "failures": [], "structure_from_the_learned_potential": {"cubic_cell_side_angstrom": 10.527, "positions_angstrom": {"Al": [[3.886, 3.929, 1.97], [6.07, 2.206, 7.434], [9.016, 3.89, 1.707], [3.477, 4.324, 7.195], [0.404, 7.445, 9.847], [4.528, 7.405, 7.394], [6.683, 4.872, 0.646], [6.596, 0.561, 5.3], [4.328, 6.768, 2.939], [4.08, 9.643, 2.999], [10.187, 2.569, 4.215], [9.044, 9.673, 9.689], [7.708, 6.225, 3.459], [9.069, 4.641, 5.687], [0.86, 5.752, 7.657], [5.122, 3.041, 9.908], [8.043, 2.352, 9.718], [0.073, 6.63, 2.253], [1.141, 9.401, 1.502], [1.942, 8.8, 7.885], [6.289, 5.071, 7.796], [2.176, 1.491, 2.742]], "Hf": [[7.176, 7.682, 9.533], [1.834, 4.74, 4.311], [2.776, 1.578, 8.611], [1.722, 7.899, 4.996], [3.92, 1.942, 4.925], [9.286, 9.171, 3.789]], "O": [[1.422, 9.622, 6.243], [3.336, 3.775, 5.501], [10.275, 0.87, 7.163], [5.941, 4.594, 9.443], [10.214, 8.01, 5.31], [4.616, 5.645, 7.354], [6.805, 6.606, 0.513], [9.769, 5.53, 7.002], [8.945, 2.809, 8.312], [0.782, 7.688, 1.06], [2.814, 10.191, 8.586], [9.046, 0.936, 10.16], [1.978, 4.32, 8.126], [7.991, 3.691, 0.277], [3.547, 8.104, 3.819], [8.16, 9.408, 2.151], [8.771, 2.603, 3.034], [2.99, 7.904, 6.789], [1.347, 2.795, 3.6], [7.773, 8.555, 5.133], [2.223, 7.911, 9.511], [6.98, 1.115, 1.719], [7.214, 9.656, 10.321], [7.956, 5.85, 5.154], [6.163, 1.981, 4.141], [10.335, 5.067, 1.496], [1.006, 0.779, 1.646], [7.599, 4.896, 2.354], [9.198, 2.829, 5.743], [10.315, 4.423, 4.405], [0.69, 9.101, 3.228], [8.049, 0.45, 4.186], [2.92, 9.564, 1.522], [3.792, 1.934, 10.216], [5.616, 9.767, 4.337], [6.06, 7.138, 3.594], [5.382, 9.517, 1.675], [4.119, 6.965, 1.235], [6.406, 1.961, 9.198], [7.539, 1.105, 6.794], [9.109, 7.205, 3.004], [1.71, 5.928, 5.951], [5.338, 3.774, 1.075], [5.622, 7.879, 6.197], [4.336, 2.927, 7.948], [5.154, 1.11, 6.283], [3.736, 5.154, 3.258], [0.424, 5.729, 9.452], [9.194, 7.898, 10.069], [3.697, 2.437, 2.859], [5.122, 8.01, 8.978], [1.071, 1.954, 9.616], [3.068, 0.357, 3.868], [2.24, 1.543, 6.34], [0.425, 7.68, 7.896], [2.507, 4.191, 0.94], [6.695, 3.719, 6.821], [1.371, 6.493, 3.468], [7.361, 6.48, 7.921], [8.459, 9.037, 8.046], [0.14, 0.849, 4.636], [10.241, 2.714, 0.869], [0.259, 9.981, 10.41]], "Si": [[7.451, 1.622, 3.187], [0.116, 1.184, 0.229], [0.917, 0.602, 6.037], [6.187, 8.297, 4.811], [6.905, 10.019, 1.36], [8.983, 1.863, 7.04]], "Zr": [[8.908, 7.508, 6.791], [0.967, 4.063, 10.393], [3.828, 8.422, 0.049]]}}, "structure_relaxed_by_dft": {"cubic_cell_side_angstrom": 10.513, "positions_angstrom": {"Al": [[3.882, 3.926, 1.962], [6.054, 2.203, 7.426], [9.004, 3.885, 1.71], [3.468, 4.319, 7.183], [0.398, 7.441, 9.832], [4.524, 7.399, 7.383], [6.678, 4.869, 0.641], [6.582, 0.549, 5.305], [4.331, 6.754, 2.927], [4.073, 9.63, 2.995], [10.173, 2.564, 4.209], [9.029, 9.662, 9.67], [7.698, 6.221, 3.449], [9.043, 4.626, 5.682], [0.856, 5.738, 7.645], [5.111, 3.031, 9.903], [8.033, 2.347, 9.71], [0.069, 6.625, 2.255], [1.139, 9.383, 1.503], [1.937, 8.788, 7.869], [6.282, 5.066, 7.788], [2.178, 1.486, 2.737]], "Hf": [[7.162, 7.679, 9.521], [1.83, 4.731, 4.305], [2.774, 1.577, 8.599], [1.724, 7.886, 4.99], [3.926, 1.943, 4.909], [9.285, 9.184, 3.795]], "O": [[1.423, 9.606, 6.232], [3.334, 3.771, 5.491], [10.265, 0.862, 7.161], [5.934, 4.584, 9.433], [10.203, 8.01, 5.298], [4.609, 5.639, 7.358], [6.797, 6.602, 0.517], [9.749, 5.518, 6.993], [8.943, 2.807, 8.313], [0.779, 7.676, 1.06], [2.802, 10.176, 8.579], [9.031, 0.933, 10.154], [1.962, 4.301, 8.104], [7.989, 3.69, 0.273], [3.548, 8.086, 3.808], [8.174, 9.416, 2.141], [8.754, 2.603, 3.034], [2.984, 7.885, 6.775], [1.346, 2.782, 3.6], [7.764, 8.558, 5.122], [2.212, 7.891, 9.489], [6.96, 1.122, 1.717], [7.197, 9.65, 10.305], [7.949, 5.852, 5.146], [6.135, 1.985, 4.143], [10.323, 5.059, 1.5], [1.005, 0.77, 1.646], [7.59, 4.888, 2.35], [9.193, 2.818, 5.741], [10.297, 4.417, 4.409], [0.704, 9.088, 3.23], [8.028, 0.46, 4.185], [2.918, 9.548, 1.517], [3.795, 1.906, 10.207], [5.605, 9.756, 4.332], [6.059, 7.131, 3.581], [5.38, 9.499, 1.684], [4.125, 6.944, 1.22], [6.399, 1.958, 9.186], [7.528, 1.101, 6.79], [9.095, 7.208, 3.003], [1.708, 5.912, 5.951], [5.34, 3.765, 1.08], [5.617, 7.859, 6.183], [4.328, 2.927, 7.942], [5.142, 1.102, 6.283], [3.724, 5.147, 3.25], [0.414, 5.727, 9.434], [9.18, 7.889, 10.056], [3.692, 2.437, 2.849], [5.116, 8.011, 8.96], [1.071, 1.956, 9.602], [3.066, 0.356, 3.864], [2.232, 1.547, 6.33], [0.419, 7.67, 7.875], [2.523, 4.181, 0.908], [6.691, 3.715, 6.807], [1.362, 6.481, 3.466], [7.349, 6.472, 7.918], [8.445, 9.036, 8.025], [0.125, 0.835, 4.625], [10.231, 2.706, 0.884], [0.263, 9.965, 10.387]], "Si": [[7.427, 1.634, 3.187], [0.118, 1.18, 0.231], [0.916, 0.599, 6.026], [6.18, 8.284, 4.799], [6.899, 10.01, 1.36], [8.973, 1.857, 7.04]], "Zr": [[8.903, 7.494, 6.774], [0.955, 4.061, 10.376], [3.819, 8.408, 0.042]]}}, "run_times": ["melt and quench on the learned potential PET-MAD-S 1.6, 6 runs (97 to 102 atoms): 2,892 to 3,184 s each on 4 vCPUs (Intel Xeon).", "r²SCAN+rVV10 relaxation in VASP, 6 runs (97 to 102 atoms): 202 to 645 s each on 16 vCPUs (AMD EPYC, Intel Xeon).", "r²SCAN response to a field in VASP, 4 runs (97 to 102 atoms): 806 to 1,611 s each on 16 vCPUs (AMD EPYC).", "r²SCAN+rVV10 force constants in VASP, 4 runs (97 to 102 atoms): 465 to 637 s each on 16 vCPUs (AMD EPYC).", "r²SCAN+rVV10 elastic constants in VASP, 6 runs (97 to 102 atoms): 567 to 1,081 s each on 16 vCPUs (AMD EPYC, Intel Xeon).", "HSE06 levels in VASP, 4 runs (97 to 102 atoms): 89 to 196 s each on 16 vCPUs (AMD EPYC, Intel Xeon).", "r²SCAN optical spectrum in VASP, 4 runs (97 to 102 atoms): 365 to 687 s each on 16 vCPUs (AMD EPYC, Intel Xeon)."]}